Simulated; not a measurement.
{"formula": "CuGa2Se3S", "space_group": "P1", "property": "plasma frequency and Fermi velocity", "method": {"name": "r²SCAN", "program": "The DFT code and BoltzTraP2 26.3.1", "known_error": "In our tests on 28 metals, its plasma frequencies missed the measured ones by 13% in the median and were mostly too high, most of all in the magnets Fe and FeSn, at 1.7 and 2.6 times the measured."}, "notes": ["BoltzTraP2 interpolated the bands from 724 irreducible k-points. The sums over the Fermi surface are at 300 K, without spin–orbit coupling. The plasma frequency is Drude's, unscreened. All electrons are taken to have one mean free path λ, which isn't calculated. Correlations that make electrons heavier are left out.", "These are the figures of the magnetic order that is given, and can change much with that order."], "caution": "The crystal's structure or ground state is in some doubt; see the notes after the results.", "structure": {"cell": {"a": 5.392, "b": 5.442, "c": 6.544, "alpha": 65.7, "beta": 66.46, "gamma": 89.59}, "sites": [["Cu", "1a", 0, 0, 0], ["Ga", "1a", 0.5161, 0.4889, 0.9956], ["Ga", "1a", 0.7598, 0.2405, 0.4863], ["Se", "1a", 0.1405, 0.6268, 0.2567], ["Se", "1a", 0.3732, 0.3842, 0.7294], ["Se", "1a", 0.9122, 0.8587, 0.7307], ["S", "1a", 0.6324, 0.1139, 0.2434]], "relaxed_in": "r²SCAN", "starting_structure": "a calculated one from the Open Quantum Materials Database"}, "values": {"plasma_frequency_eV": 2.44, "rms_fermi_velocity_1e5_m_per_s": 2.54, "resistivity_times_mean_free_path_1e-16_ohm_m2": 22.8, "lowest_plasma_frequency_eV": 2.23, "highest_plasma_frequency_eV": 2.63, "resistivity_times_mean_free_path_along_best_axis_1e-16_ohm_m2": 20.1, "resistivity_times_mean_free_path_along_worst_axis_1e-16_ohm_m2": 26.7, "spin_polarisation_of_current_percent": -21}, "ground_state": {"method": "r²SCAN", "program": "dft", "energy_above_hull_meV_per_atom": 63, "magnetic_order": "ferromagnetic", "kind_of_order_is_decided_in_this_method": false}, "notes_on_the_results": {"notes": ["The plasma frequency is 2.63 eV at 6° from c, 2.44 at 20° from [1−10] and 2.23 at 21° from the normal to the bc plane, with a root mean square of 2.44.", "The resistivity times λ is 20.1 × 10⁻¹⁶ Ω m² at 10° from c, 22.7 at 24° from [1−10] and 26.7 at 18° from the normal to the bc plane, with a harmonic mean of 22.8.", "The mean plasma frequency is 1.53 eV for the majority spin and 1.90 eV for the minority spin, which add in squares. In these sums the two spins have 0.28 and 0.52 states per eV and atom, with root-mean-square velocities of 2.70 and 2.45 × 10⁵ m/s. With one relaxation time, the current's spin polarisation is 21%, in favour of the minority spin.", "The remaining notes are on the crystal's structure and ground state.", "The magnetic order is undecided, since the lowest states are too close to rank with confidence. DFT often gives a metal weak moments that the real one lacks, so this one's may not be real."]}, "run_times": {"this_property": ["r²SCAN single point with band energies, 3 runs (7 atoms, 648 k-points, spin-polarised): from 59 s (bands at 320 k-points) to 85 s (bands at 724 k-points) on 16 vCPUs (AMD EPYC), summing to 3.5 min.", "BoltzTraP2, band interpolation and Boltzmann transport, 2 runs (7 atoms, 7 bands): 4 s (284 irreducible k-points) and 4 s (724 irreducible k-points) on 4 vCPUs (AMD EPYC).", "Together these used 56 vCPU-minutes."]}}